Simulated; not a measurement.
{"formula": "Ba6Ge25", "space_group": "P4_132", "property": "the elastic constants, and the bulk, shear and Young's moduli, in a hybrid", "method": {"name": "small strains in a hybrid, starting from the crystal as relaxed in r²SCAN0", "program": "dft", "run_in": "r²SCAN0", "as_run": ["The DFT code strained the relaxed crystal in r²SCAN0. Its stresses are corrected for a coarse k-mesh by runs of r²SCAN. r²SCAN has next to no gap there, so that correction is rough. With unscreened exchange a metal's shear constants may be further off. In our tests of HSE06 on six metals, a third fewer k-points along each axis of the coarse mesh moved the bulk modulus by up to 1% and the shear modulus by up to 17%."], "in_general": "The crystal is strained slightly along each independent direction, in the hybrid that relaxed it and its own magnetic order. Each cell's atoms are relaxed on a coarse k-mesh, and r²SCAN's change of stress on a fine one corrects for that, except in a magnetic or correlated insulator, or where a strain nearly closes r²SCAN's gap. The moduli are Hill's means at 0 K. The DFT code relaxes the crystal and each strained cell's atoms, and gives the stresses. Our own scripts combine them and fit the constants.", "caveats": ["A hybrid's shear constants of a metal may be far from converged on this k-mesh, and any instability may be the mesh's. In one test in PBE0, C₁₁ − C₁₂ ran from −29 to +86 GPa over five meshes.", "Those differ slightly, which adds to the error of any difference between the runs, and can by itself fail a check."]}, "caution": "Some of these results are doubtful; see the notes after them.", "structure": {"cell": {"a": 14.564}, "sites": [["Ba", "4a", 0.375, 0.375, 0.375], ["Ba", "8c", 0.0581, 0.0581, 0.0581], ["Ba", "12d", 0.125, 0.1894, 0.4394], ["Ge", "8c", 0.2126, 0.2126, 0.2126], ["Ge", "8c", 0.8258, 0.8258, 0.8258], ["Ge", "12d", 0.125, 0.8287, 0.0787], ["Ge", "24e", -0.0023, 0.2926, 0.0418], ["Ge", "24e", 0.0101, 0.3731, 0.3165], ["Ge", "24e", 0.083, 0.5841, 0.646]], "relaxed_in": "r²SCAN0", "starting_structure": "a measured one from the Crystallography Open Database"}, "values": {"bulk_modulus_in_GPa": null, "shear_modulus_in_GPa": null, "Young's_modulus_in_GPa": null}, "notes_on_the_results": {"notes": ["The DFT code strained the relaxed crystal in r²SCAN0. Its stresses are corrected for a coarse k-mesh by runs of r²SCAN. r²SCAN has next to no gap there, so that correction is rough. With unscreened exchange a metal's shear constants may be further off. In our tests of HSE06 on six metals, a third fewer k-points along each axis of the coarse mesh moved the bulk modulus by up to 1% and the shear modulus by up to 17%.", "Stiffness: a strain of about 2% moves atoms by up to 1.14 Å, too far for the stresses to be taken as linear in it, so there are no reliable elastic constants. The crystal is very soft along that motion, or unstable. Atoms of the site Ge1 move furthest, one of them roughly along b, under the strain ε₂ = +2%, ε₅ = −3%.", "A linear fit to the stresses all the same gives, in GPa, C₁₁ = 23.2, C₁₂ = 61.9, C₄₄ = 22.8 (atoms relaxed under strains of about 2%). By those the crystal would be mechanically unstable. These numbers may be far off, and don't count as results."]}, "run_times": {"this_calculation": ["r²SCAN relaxation in a fixed cell for the elastic constants (124 atoms, 4×4×4 k-mesh, 6 steps): 1.9 h on 16 vCPUs (AMD EPYC).", "r²SCAN relaxation in a fixed cell for the elastic constants, 2 runs (124 atoms, 4×4×4 k-mesh): 2.8 h (12 steps) and 4.7 h (13 steps) on 32 vCPUs.", "r²SCAN0 relaxation in a fixed cell for the elastic constants (124 atoms, 4 k-points, 16 steps): 28 min on 32 vCPUs (AMD EPYC).", "r²SCAN0 relaxation in a fixed cell for the elastic constants, unconverged (124 atoms, 4 k-points, 25 steps): 95 min on 32 vCPUs (Intel Xeon).", "r²SCAN0 single point for the elastic constants (124 atoms, 4 k-points): 8.8 min on 32 vCPUs (Intel Xeon).", "r²SCAN single point for the elastic constants, 2 runs (124 atoms, 4 k-points): 44 to 60 s each on 16 vCPUs.", "r²SCAN single point for the elastic constants, 2 runs (124 atoms, 4×4×4 k-mesh): 16 to 17 min each on 32 vCPUs (AMD EPYC).", "Together these used 357 vCPU-hours."]}}